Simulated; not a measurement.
{"formula": "C2H6Cd", "space_group": "P2_1/c", "property": "orbital make-up of the electronic states", "method": {"name": "r²SCAN+rVV10, with Löwdin's projections of the states", "program": "our DFT code", "known_error": "In our tests on 61 crystals, our DFT code and VASP agreed within 0.05 eV on a centre and 1 point on a share nine times in ten, but another choice of orbitals often changes a share by 10 to 60% of itself, and typically moves a centre by 0.1 eV, or by 0.3 for an early metal's d and 0.7 for a metal's p."}, "notes": ["Our DFT code projects the states on free atoms' orbitals, made orthogonal by Löwdin's method, and our own script averages over energy, so counts and shares are approximate.", "A shell's centre is the mean energy of the middle 80% of its filled states, over all its element's atoms, and its marks are the means around their 10% and 90% points. Its count includes its share of the bonds, so a formally empty shell has one too.", "In our tests against measurement (in arXiv:1505.05245 and arXiv:2007.11150), r²SCAN put the d states of Zn and Cd 1.6 to 3.2 eV too high.", "Energies are from the valence-band top, and states are counted down to −12 eV, or −17 for Cd 4d and C 2p. A shell may have gaps between its marks, so its centre is a mean and needn't be a level. Weight in a distant band can pull a mark far out, and the centre too.", "The shares of the highest filled and the lowest empty state are means over any states that are degenerate with them. Those within 0.3 eV can differ, since a flatter band nearby can outweigh that state.", "The remaining notes are on the crystal's structure and ground state.", "In a crystal of molecules, the gap in r²SCAN+rVV10 was typically 35 to 45% narrower than by G₀W₀ in our tests."], "caution": "Some of these results are doubtful; see the notes after them.", "structure": {"cell": {"a": 6.894, "b": 7.399, "c": 7.932, "beta": 117.95}, "sites": [["Cd", "4e", 0.2448, 0.0932, 0.0145], ["C", "4e", 0.0483, 0.1945, 0.3338], ["C", "4e", 0.447, 0.6159, 0.6985], ["H", "4e", 0.0434, 0.7435, 0.3127], ["H", "4e", 0.0674, 0.6425, 0.12], ["H", "4e", 0.1567, 0.0841, 0.3396], ["H", "4e", 0.3931, 0.646, 0.8051], ["H", "4e", 0.3822, 0.0704, 0.7269], ["H", "4e", 0.4363, 0.74, 0.6198]], "relaxed_in": "r²SCAN+rVV10", "starting_structure": "a measured one from the Crystallography Open Database"}, "values": {"filled_shells": {"Cd 4d": {"electrons_per_atom": 9.9, "centre_eV": -7.04, "lower_mark_eV": -7.3, "upper_mark_eV": -6.4}, "C 2p": {"electrons_per_atom": 3.8, "centre_eV": -3.21, "lower_mark_eV": -5.5, "upper_mark_eV": -0.4}, "H 1s": {"electrons_per_atom": 0.7, "centre_eV": -5.62, "lower_mark_eV": -11.8, "upper_mark_eV": -3.6}}, "shares_within_0.3_eV_of_the_valence_band_top_percent": {"C 2p": 80, "Cd 4d": 2, "H 1s": 2, "the rest": 16}, "shares_within_0.3_eV_of_the_conduction_band_bottom_percent": {"H 1s": 12, "C 2p": 12, "Cd 4d": 2, "the rest": 74}, "shares_of_the_highest_filled_state_percent": {"C 2p": 82, "Cd 4d": 2, "H 1s": 2, "the rest": 14}, "shares_of_the_lowest_empty_state_percent": {"H 1s": 22, "C 2p": 11, "Cd 4d": 4, "the rest": 63}}, "ground_state": {"method": "r²SCAN+rVV10", "program": "our DFT code", "energy_above_hull_meV_per_atom": 193, "magnetic_order": "none"}, "notes_on_the_results": {"notes": ["The rest of the states lies in shells that aren't named, such as most elements' outer s, or in no orbital, as between the atoms. At the conduction-band bottom it is so large that the named shells are a poor description. Most metals' empty p shells aren't projected on, so their neighbours' counts and shares take in part of that weight.", "The remaining notes are on the crystal's structure and ground state.", "Its volume ends 11% smaller and its cell's a ends 8% shorter than in the measured structure from which it began. The calculation leaves out thermal and zero-point expansion."]}, "run_times": {"this_property": ["Our DFT code, r²SCAN+rVV10 single point with density of states (36 atoms, 4×4×4 k-mesh, 576-point k-mesh for the density of states): 56 s on 16 vCPUs (AMD EPYC)."]}}